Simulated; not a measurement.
{"formula": "CaBiSc2O6", "space_group": "R3", "property": "a calculation that gave no result", "of": {"calculation": "a fit to the energies of spin orders", "settings": {"transition": "Néel"}}, "method": {"name": "a fit to the energies of spin orders, for the crystal as relaxed in r²SCAN", "program": "The DFT code for the ground state"}, "notes": ["The remaining notes are on the crystal's structure and ground state.", "r²SCAN can choose the wrong magnetic order, or give one to a crystal that really has none."], "caution": "The crystal's structure or ground state is in some doubt; see the notes after the results.", "structure": {"cell": {"a": 5.605, "c": 14.448}, "sites": [["Ca", "3a", 0, 0, 0], ["Bi", "3a", 0, 0, 0.4902], ["Sc", "3a", 0, 0, 0.2765], ["Sc", "3a", 0, 0, 0.7768], ["O", "9b", 0.017, 0.3915, 0.5414], ["O", "9b", 0.0265, 0.6162, 0.0457]], "relaxed_in": "r²SCAN", "starting_structure": "a calculated one from the Alexandria database"}, "ground_state": {"method": "r²SCAN", "program": "dft", "energy_above_hull_meV_per_atom": 76, "magnetic_order": "antiferromagnetic", "kind_of_order_is_decided_in_this_method": false}, "notes_on_the_results": {"notes": ["The calculation in r²SCAN gave no ordering temperature. The couplings were to be fitted to the energies of collinear orders. 13 runs were made, in cells of up to 20 atoms, of which 8 are left out, for moments that changed their sizes or directions. The k-meshes have 72 to 125 points. That leaves too few to fix the couplings, so there are no values. Spins that turn over or change size with their order don't follow a Heisenberg model.", "The remaining notes are on the crystal's structure and ground state.", "The magnetic order is undecided, since the lowest states are too close to rank with confidence.", "The gap depends on the order: in r²SCAN and on the same k-points, another state, with a net moment of 1.0 μB per formula unit, has a gap that is 0.30 eV narrower.", "Where a spin is spread over several atoms, as here, the gap in r²SCAN was typically about half of HSE06's in our tests.", "By the formula's charges, its Bi has a partly filled s shell, so in the real crystal those ions may split into two valences, and have no moments. In our tests the lowest forms of BaBiO₃, SrBiO₃ and BiO₂ had two Bi sites and no moments."]}, "run_times": {"this_calculation": ["r²SCAN single point, 11 runs (spin-polarised): from 6 s (10 atoms, 5×5×5 k-mesh) to 36 s (20 atoms, 72 k-points) on 16 vCPUs, summing to 3.6 min.", "r²SCAN single point, 2 runs (10 atoms, 5×5×5 k-mesh, spin-polarised): 12 to 16 s each on 4 vCPUs (AMD EPYC).", "Together these used 60 vCPU-minutes."]}}